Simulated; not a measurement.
{"formula": "C7H9Cl4Hg2NO", "space_group": "P-1", "property": "effective masses", "method": {"name": "r²SCAN+rVV10 without spin–orbit coupling or phonons, as the bare bands' conductivity masses, averaged over each edge's carriers at 300 K", "program": "The DFT code and BoltzTraP2 26.3.1", "known_error": "We have no test on bands as narrow as its holes', whose masses depend strongly on the functional, and whose real carriers often hop as small polarons, while in our tests the electrons' masses of 12 semiconductors were 8% off HSE06's."}, "notes": ["A carrier's mass is the harmonic mean over directions.", "The distance to the next band is the least at one k-point, among the states within 0.1 eV of the edge.", "A density-of-states mass gives the effective density of states at 300 K, and can lie under the conductivity mass where a band isn't parabolic.", "Coordinates of k are in the reciprocal axes of the conventional cell.", "The remaining notes are on the crystal's structure and ground state.", "The gap in r²SCAN+rVV10 is typically 20 to 30% too narrow, by our tests."], "caution": "Some of these results are doubtful; see the notes after them.", "structure": {"cell": {"a": 7.367, "b": 9.484, "c": 9.542, "alpha": 77.06, "beta": 78.83, "gamma": 87.79}, "sites": [["N", "2i", 0.2197, 0.1885, 0.0246], ["H", "2i", 0.0562, -0.0098, 0.3533], ["H", "2i", 0.0622, 0.1815, 0.2965], ["H", "2i", 0.1721, 0.8368, 0.1847], ["H", "2i", 0.2529, 0.8167, 0.9243], ["H", "2i", 0.2873, 0.2806, 0.8039], ["H", "2i", 0.3044, 0.0455, 0.7283], ["H", "2i", 0.279, 0.0979, 0.4628], ["H", "2i", 0.3885, 0.9812, 0.35], ["H", "2i", 0.5165, 0.7516, 0.6744], ["Hg", "2i", 0.2312, 0.5158, 0.5508], ["Hg", "2i", 0.2564, 0.3931, 0.0773], ["C", "2i", 0.1411, 0.0826, 0.2877], ["C", "2i", 0.1855, 0.0679, 0.1322], ["C", "2i", 0.1982, 0.9327, 0.0971], ["C", "2i", 0.2423, 0.9218, 0.9521], ["C", "2i", 0.2617, 0.1793, 0.8836], ["C", "2i", 0.2723, 0.0479, 0.8433], ["C", "2i", 0.3167, 0.0844, 0.3501], ["O", "2i", 0.4331, 0.2001, 0.2617], ["Cl", "2i", 0.0487, 0.307, 0.5583], ["Cl", "2i", 0.1394, 0.5649, 0.8192], ["Cl", "2i", 0.3667, 0.5805, 0.1622], ["Cl", "2i", 0.465, 0.7026, 0.4661]], "relaxed_in": "r²SCAN+rVV10", "starting_structure": "a measured one from the Crystallography Open Database"}, "values": {"electron_mass_mₑ": 1.2, "electron_masses_by_direction_mₑ": {"at 8° from a": 0.82, "at 11° from c": 1.1, "at 11° from the normal to the ac plane": 3.3}, "electron_density_of_states_mass_mₑ": 1.3, "effective_density_of_conduction_states_at_300_K_per_cm3": 3.7e+19, "conduction_bottom_at": "Γ", "distance_to_the_next_conduction_band_eV": 0.3, "hole_mass_mₑ": 12, "hole_masses_by_direction_mₑ": {"at 17° from a": 7.1, "at 11° from [11−1]": 13, "at 13° from [011]": 24}, "hole_density_of_states_mass_mₑ": 9.9, "effective_density_of_valence_states_at_300_K_per_cm3": 7.8e+20, "valence_top_at": "near k = (0.03, −0.31, 0.42)", "distance_to_the_next_valence_band_eV": 0.0}, "ground_state": {"method": "r²SCAN+rVV10", "program": "dft", "energy_above_hull_meV_per_atom": 179, "magnetic_order": "none"}, "notes_on_the_results": {"notes": ["HSE06 puts the valence top at zone-boundary point k = (0, 0.5, 0.5), so the holes' masses may differ from these."]}, "run_times": {"this_property": ["r²SCAN+rVV10 single point with band energies, 6 runs (48 atoms, 18 k-points): from 9 s (bands at 1 k-point) to 58 s (bands at 320 k-points) on 16 vCPUs (AMD EPYC), summing to 4.1 min.", "BoltzTraP2, band interpolation and Boltzmann transport (48 atoms, 9 bands, 564 irreducible k-points): 5 s on 4 vCPUs (AMD EPYC).", "Together these used 66 vCPU-minutes."]}}